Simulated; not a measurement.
{"step": "Al(CH3)2Cl* → Al(CH3)Cl* + CH3*", "covered_by": "Ta*, 25 in the cell, or 17.9 a nm²", "face": "Al₃Ta(110)", "about": "Part of a network of reactions for the thermal atomic layer deposition of Al3Ta on itself. The slab was cut from the crystal at rev-vdW-DF2's lattice (a = 3.846, c = 8.550 Å), and is 8.1 Å thick, with its lowest 57% of atoms held and Al outermost. In rev-vdW-DF2 it had the lowest surface energy of 23 endings of 9 low-index faces that aren't polar, each in its smallest cell, at chemical potentials midway between those of the film's equilibria with its two neighbouring solids. In rev-vdW-DF2's tests of this slab with Cl, CO and an adatom, a finer k-mesh than the energies' moved an energy of adsorption by up to 0.01 eV (0.7%), a wider cell (where the site was the same) by 0.01 eV (0.6%), and more held layers by 0.04 eV (2.3%), where the percentages are of those energies' mean size.", "method": "Plane-wave PAW DFT in our DFT code. rev-vdW-DF2 made the structures and vibrations, from starts that learned potentials proposed, and r²SCAN+rVV10, optB88-vdW and RPBE are single points on those structures. optB88-vdW is close kin to rev-vdW-DF2, so their agreement shows little. RPBE has no dispersion, so it binds large fragments too weakly, to the slab and to each other. A star marks what is adsorbed. Energies are electronic, with no zero-point energy unless they say so. PET-MAD ran with D3 dispersion. The slab is Al66Ta18, with its lowest 48 atoms held, in a cell of 1.40 nm² by 27.5 Å, with a dipole correction. Its k-mesh is 2×2 shifted for structures and 3×3 for energies, which are extrapolated from a Gaussian smearing of 0.2 eV. Each energy had a search for lower electronic states. rev-vdW-DF2's also tested for a magnet, and the other methods have spin only where it found one. In a bond or a structure the slab's atoms are marked (s) and the layer's (l), and z is from the slab's highest atom under the layer alone. Atoms count as bonded within 1.22 times the sum of their covalent radii plus 0.1 Å, and hollows of different stacking aren't told apart. Wavenumbers are with the slab held still, so by the reduced mass the stretch of a bond to one of its atoms is too low, by up to about half where that atom is much the lighter. The layer is held still too, so the stretch of a heavy atom's bond to one of its light atoms can be several times too low. The layer serves as the surface. Its atoms stay near their places in the lowest arrangement found in which all touch the slab, and none of the slab's moves by over about 1.8 Å. Each energy is taken against that layer alone. Whatever the equation names is added to the whole layer. Whether such a layer would form, or last at a process's temperature, isn't tested here. Each reactant and product is at its lowest found, in a cell of its own with the whole layer.", "the_layer_alone_in_rev-vdW-DF2": {"copies_by_their_bonds": {"Ta to 1 Al": 11, "Ta to 4 Al and 1 Ta": 6, "Ta to 5 Al": 6, "Ta to 2 Al": 2}, "contacts_of_bonding_length_between_copies": {"Ta–Ta": 77}, "it_rebuilds_the_face": "It moves atoms of the slab by up to about 1.1 Å."}, "search": "The learned potential PET-MAD began 18 scans and 40 guesses with the bonds half made, and refined the lowest. DFT tried 3 of its lowest paths, and a lower one may exist. Moves between sites are taken to be faster than the step.", "known_errors": ["Against 15 barriers of small molecules on Ru, Rh, Ir and NiAl, derived from measurements (three are those of functionals that match molecular beams, one of them RPBE), the mean absolute error was 0.41 eV (46% of the mean size) in rev-vdW-DF2, 0.50 (55%) in r²SCAN+rVV10, 0.35 (39%) in optB88-vdW and 0.16 (18%) in RPBE. On average rev-vdW-DF2 put the 7 from the gas 0.56 eV (77%) too low, the 5 splittings on the surface 0.29 eV (31%) too low and the 3 recombinations 0.28 eV (22%) too high. In rev-vdW-DF2, 29 differences between them of over 0.2 eV (0.87 on average) were 58% off, and 86% had the right sign. So rev-vdW-DF2 missed our pass mark (0.2 eV and 25%, with differences under 50% off and 85% right in sign). RPBE met it. Trends between faces are barely tested. No measured case had a halogen, a precursor or a large ligand, or was on Mo or a silicide.", "In all 26 whole reactions that were checked against tabulated enthalpies (of metal halides, carbonyls and RuO₄), all four methods put the way from the gaseous precursor to the film too far uphill, by a mean 1.6 to 1.9 eV a molecule (47% to 57% of the mean size). Their spread doesn't show this error, and how it's shared among the steps is unknown.", "That check is of clean faces. Among spectators only two values were checked, water's binding among O on Ru and CO's barrier to burning among O on Rh (with 0.44 of a layer, against the measured 0.5), and the mean absolute error was 0.18 eV (20% of the mean size) in rev-vdW-DF2, 0.33 (37%) in r²SCAN+rVV10, 0.18 (21%) in optB88-vdW and 0.27 (30%) in RPBE. These are too few for a pass.", "A lower arrangement may exist. A fragment that is no step's reactant has seldom had such a start.", "Of 161 random states and tops on covered faces, a search twice as long from another seed found one lower by over 0.1 eV for 29 (18%), by 1.12 eV at most, and only a higher one for 25. It found one for 1 of the 2 that had none.", "In 14 random cases with no spin in the narrower cells, VASP's r²SCAN+rVV10 gave the saddles' heights over their two ends within 0.008 eV of this program's on average (1.0% of their mean size), and 0.04 eV at worst."], "outcome": "On the lowest proposed path DFT found no saddle, and its start relaxed straight to the products. The top is no stationary point: DFT relaxed it with its reacting coordinates held where PET-MAD's path was highest, and with springs on any other bond within the adsorbate that was about to part.", "top_above_the_reactants_eV": {"covered": {"rev-vdW-DF2": 0.02, "r²SCAN+rVV10": 0.03, "optB88-vdW": 0.05, "RPBE": 0.04, "range": "0.03 eV, of values near zero (0.03 eV without RPBE)"}, "clean": {"rev-vdW-DF2": 0.43, "r²SCAN+rVV10": 0.47, "optB88-vdW": 0.45, "RPBE": 0.39}}, "top_above_the_free_molecule_eV": {"covered": {"rev-vdW-DF2": -3.51, "r²SCAN+rVV10": -4.16, "optB88-vdW": -3.35, "RPBE": -2.26, "range": "1.90 eV, 57% of their mean size (0.81 eV without RPBE)", "signs": "agree"}, "clean": {"rev-vdW-DF2": -1.08, "r²SCAN+rVV10": -1.23, "optB88-vdW": -1.03, "RPBE": -0.23}}, "rates": {"about": "By transition-state theory, at kT/h over the highest in free energy of the top and the two sides, with no tunnelling, diffusion or count of equivalent paths. Where two fragments meet, a constant is per site, and is to be multiplied by both coverages. The adsorbate's atoms vibrate harmonically on a rigid slab, with imaginary modes and those under 50 cm⁻¹ raised to that, which understates the entropy of what is loosely bound. They leave out the layer's own vibrations and the entropy of its arrangements. The products apart have no energy here, so no rise to them is counted.", "°C": [200, 300, 400], "forward": {"rev-vdW-DF2_zero_point_change_to_the_top_eV": -0.03, "rev-vdW-DF2_prefactor_over_the_top_at_300_°C_per_s": "3.1e+12", "log10_rate_constant_per_s": {"rev-vdW-DF2": [12.5, 12.5, 12.5], "r²SCAN+rVV10": [12.4, 12.5, 12.5], "optB88-vdW": [12.2, 12.3, 12.3], "RPBE": [12.3, 12.4, 12.4], "range": [0.3, 0.2, 0.2], "range_without_RPBE": [0.3, 0.2, 0.2]}}, "from_the_gas": {"about": "Of an ideal gas that is trapped at every collision, and then either leaves or takes this step, on 15 sites a nm².", "collisions_per_site_and_s_at_10_Pa": [8400.0, 7600.0, 7000.0], "log10_chance_per_collision": {"rev-vdW-DF2": [0.0, 0.0, 0.0], "r²SCAN+rVV10": [0.0, 0.0, 0.0], "optB88-vdW": [0.0, 0.0, 0.0], "RPBE": [0.0, 0.0, 0.0], "range": [0.0, 0.0, 0.0], "range_without_RPBE": [0.0, 0.0, 0.0]}}}, "in_rev-vdW-DF2": {"apart": {"Al(CH3)2Cl*": "Al to 5 Ta; C to 1 Ta (×2); H to 1 Ta (×2); Cl to 2 Ta", "CH3*": "C to 2 Ta"}, "along_the_path": {"top": {"eV_against_the_top_on_the_structures_mesh": 0.0, "parting_Al1–C2_Å": 2.55, "bonded": "Al to 6 Ta; C to 2 Ta; H to 1 Ta (×2); C to 1 Ta; Cl to 2 Ta"}, "after": {"eV_against_the_top_on_the_structures_mesh": -0.27, "parting_Al1–C2_Å": 3.48, "bonded": "Al to 5 Ta; C to 2 Ta; C to 1 Ta; H to 1 Ta; Cl to 2 Ta"}}, "at_the_top": {"bonds_to_the_slab_Å": {"Al1–Ta(l)": [2.62, 2.72, 2.76, 2.83, 3.34, 3.37], "C2–Ta(l)": [2.38, 2.5], "H4–Ta(l)": [2.15], "C6–Ta(l)": [2.64], "H9–Ta(l)": [2.23], "Cl10–Ta(l)": [2.56, 2.62]}, "own_bonds_Å": {"Al1–C2": 2.55, "C2–H4": 1.15, "Al1–C6": 2.06, "Al1–Cl10": 2.62}, "bader_charge_e": -0.8, "bader_charges_e": {"Al1": 1.35, "C2": -0.6, "C6": -0.71, "Cl10": -0.76}, "work_function_eV": {"the_layer_alone": 4.11, "with_it": 3.85}, "wavenumbers_cm-1": "62i 88 102 122 146 160 172 185 206 252 274 291 352 507 518 603 646 683 1239 1250 1313 1321 1410 1417 2448 2698 2866 2923 2934 2992", "structure_Å": "Al1 0.00 0.00 3.20; C2 -1.69 1.76 3.94; H3 -1.61 0.91 4.65; H4 -2.82 1.94 4.04; H5 -1.26 2.63 4.49; C6 1.25 -0.16 4.82; H7 0.66 -0.70 5.59; H8 1.49 0.84 5.21; H9 2.23 -0.72 4.85; Cl10 -1.53 -2.01 3.90; Ta(l) -0.48 2.25 1.94; Ta(l) 0.07 -2.51 1.90; Ta(l) 2.41 -1.16 2.67; Ta(l) 2.23 2.20 1.96; Ta(l) 0.95 0.00 0.61; Ta(l) -1.79 -0.19 0.38; Ta(l) -3.13 1.92 1.91; Ta(l) -3.09 -2.36 1.89"}}, "notes": ["On the clean face, the Al–C distance is already 2.66 Å in the minimum before the saddle, which is past what counts as a bond.", "Past the top further bonds part, to give Al(CH3)* + CH3* + Cl*, so the path doesn't end at the equation's products."], "doubts": ["Some of these results are doubtful; see the notes after them."], "notes_on_the_results": {"doubts": ["In rev-vdW-DF2 4 of 6 starts of Al(CH3)2Cl* didn't stay as they were. The lowest of those became Al(CH3)* + CH3* + Cl*, 0.62 eV below the given state, which may be short-lived.", "On PET-MAD 69 of 112 starts of Al(CH3)2Cl* broke up, so it may split as it lands. Its state is only the lowest that stayed whole."]}, "run_times": ["a search for a fragment's layers with the learned potential PET-MAD (114 atoms): 4,065 s on 16 vCPUs (AMD EPYC).", "anneals by molecular dynamics, and relaxations with a learned potential, and not DFT (109 atoms): 120 s on one shared H100.", "relaxations with a learned potential, and not DFT (109 atoms): 1 s on one shared H100.", "rev-vdW-DF2 relaxation of a slab in our DFT code, 2 runs (109 atoms): 444 to 478 s each on 16 vCPUs (AMD EPYC, Intel Xeon).", "rev-vdW-DF2 single point on a slab in our DFT code, with a search for lower electronic states, 4 runs (109 to 119 atoms): 120 to 1,167 s each on 16 vCPUs (AMD EPYC, Intel Xeon).", "a search for a fragment's poses with the learned potential PET-MAD (119 atoms): 1,371 s on 16 vCPUs (AMD EPYC).", "a search for a step's saddles with the learned potential PET-MAD (119 atoms): 2,631 s on 16 vCPUs (Intel Xeon).", "rev-vdW-DF2 search for a saddle and its ends in our DFT code, with the learned potential PET-MAD choosing the steps (119 atoms): 2,514 s on 16 vCPUs (Intel Xeon).", "r²SCAN+rVV10 single point on a slab in our DFT code, with a search for lower electronic states, 2 runs (109 to 119 atoms): 425 to 524 s each on 16 vCPUs (AMD EPYC, Intel Xeon).", "optB88-vdW single point on a slab in our DFT code, with a search for lower electronic states, 2 runs (109 to 119 atoms): 186 to 207 s each on 16 vCPUs (Intel Xeon).", "RPBE single point on a slab in our DFT code, with a search for lower electronic states, 2 runs (109 to 119 atoms): 157 to 300 s each on 16 vCPUs (Intel Xeon).", "rev-vdW-DF2 force constants of an adsorbate by finite differences in our DFT code, 2 runs (119 atoms): 890 to 1,313 s each on 16 vCPUs (AMD EPYC, Intel Xeon)."]}